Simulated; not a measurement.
{"film": "amorphous In–Ga–Zn oxide (In:Ga:Zn = 3:2:1)", "defect": "one added H", "method": "Plane-wave PAW DFT in VASP 6.6.1, with the potentials In_d, Ga_d_GW, Zn, O and H, at 450 eV, in a periodic amorphous cell of about 72 metal atoms, made self-consistent at the one k-point (¼, ¼, ¼). Each run begins with a rough one in PBEsol, which in a charged cell gives a BRMIX warning, as it starts from neutral atoms. Every run is a single point at a structure that r²SCAN relaxed in our DFT code, in a cell that a learned potential had quenched. A defect's structure is a minimum from a search about one site. It needn't be the lowest there, nor its charge the stable one. The cell has one defect for about 100 O, and a uniform background cancels any charge. Its O are matched to the perfect film's by the least movement, which also names any vacant site, and a distance from the defect is from the nearest of that site and its H. r²SCAN and LAK are meta-GGAs, and HSE06 is a screened hybrid. A quadrupole coupling, as NMR sees it, is C_Q = eQV_zz/h, where V_zz is the largest principal value in size of the electric field gradient at the nucleus, with the atoms at rest and no spin. η is that tensor's asymmetry, from 0 to 1, and near 1 the sign of C_Q means little. Q is 2.85783 for ²H, −25.58 for ¹⁷O, 772 for ¹¹⁵In, 107 for ⁷¹Ga and 122 for ⁶⁷Zn, in mb (Pyykkö, Mol. Phys. 116, 1328, 2018), the last good to 8%. The cores are frozen, so their polarisation is left out. The atoms described are any H, any hydroxyl's O, the nearest metal to any H on metal and, where electrons are trapped, the nearby metal or pair of metals whose spheres gain most s electrons in r²SCAN. Beside an H, those must also match the metals that hold the electrons in our DFT code. If that leaves no O or no metal, the most changed one is added, which is that within 4 Å whose 1s level the defect moves most, up or down. In, Ga and Zn count as bonded to O within 2.65, 2.35 and 2.5 Å, and to H within 2.45, 2.2 and 2.25, and H to O within 1.3.", "film's_making": "The film is modelled by 8 cubic, periodic and stoichiometric cells of 174 atoms, with no surface and no hydrogen of their own. A learned potential cooled each from a melt, at 10 K/ps from 1,900 to 700 K, at no pressure. r²SCAN relaxed the cells to zero pressure, though a cube keeps a shear stress of about 1 GPa, and aged them: it put a vacancy (neutral, and +2) or a proton at each O, or a hydride beside each metal atom, relaxed, undid that and relaxed again, and kept any form that was over 0.04 eV lower with no O–O or metal–metal bond. A wider search can still find lower ones. A sputtered or ALD film isn't made so, and its structure may differ.", "known_errors": "Against PySCF's r²SCAN with all electrons in 11 small molecules, the gradients at In, Ga and Zn were on average 10 to 12% too small with the usual potentials, and 2 to 4% with semicore ones, which free the next s and p shells. With either they were about 4% too small at O, and 3% too large at H. In four cells of amorphous InGaZnO₄, semicore potentials raised In's by 10%, Ga's by 9% and Zn's by 4%. No value here is corrected for that. In five defects' cells with the usual potentials, a cutoff of 600 eV or four k-points moved an element's in r²SCAN by under 1% on average. No larger cell was tried, and no second code has repeated a film.", "lab_check": "Against seven measured couplings of Zn, Ga and O in crystalline oxides and hydroxides, r²SCAN's median miss was 20%, which misses our bar of 15%, LAK's 20% and HSE06's 18%. r²SCAN's were 20 to 26% too small at three Ga, 43% at the one Zn, and up to 17% too large at three O. With semicore potentials, which we tried afterwards, its median miss was 18%. We found none at In or H, or in a film.", "series": "Quadrupole couplings: added H atoms in amorphous In–Ga–Zn oxide (In:Ga:Zn = 3:2:1)", "cell": {"name": "cell 2, site 82", "atoms_with_no_defect": "In36 Ga24 Zn12 O102", "side_Å": 13.08, "film's_density_g/cm³": 6.15}, "charge": "+1", "hydrogen_is": "a hydroxyl", "atoms_within_4_Å_of_the_defect_or_described_below,_by_their_numbers_in_this_cell,_xyz_in_Å": "H 174: 0.00 0.00 0.00; O 72: 0.25 0.68 -0.65; O 143: -1.74 -1.64 0.22; Ga 45: 0.09 2.40 0.00; Zn 67: -0.80 -0.05 -2.42; Ga 38: -3.04 -0.46 -0.29; In 6: 2.86 -0.45 -1.25; O 146: -2.88 0.87 1.04; O 108: 1.44 -0.53 -2.81; O 103: 2.27 -2.27 -0.39; O 140: -2.64 0.32 -1.88; O 158: 3.21 -0.05 0.70; O 82: -0.76 -2.06 -2.54; O 130: -0.18 2.88 1.74; O 160: -1.50 3.05 -0.70; Zn 65: -1.65 -2.73 1.83; O 141: 1.70 3.32 -0.08; In 1: -1.58 -3.30 -1.03; O 89: -0.61 -1.97 3.23; Ga 54: -3.06 2.52 0.19", "nuclei": [{"nucleus": "²H of atom 174", "is": "a hydroxyl's H", "neighbours_(and_how_many_O_each_metal_has)": "nearest O at 0.972 and 2.40 Å; its O has Ga at 1.85 Å (4 O), Zn at 2.18 Å (5 O)", "C_Q_MHz": {"r²SCAN": 0.283, "LAK": 0.284, "HSE06": 0.284}, "η": {"r²SCAN": 0.06, "LAK": 0.06, "HSE06": 0.06}}, {"nucleus": "¹⁷O of atom 72", "is": "a hydroxyl's O", "neighbours_(and_how_many_O_each_metal_has)": "Ga at 1.85 Å (4 O), Zn at 2.18 Å (5 O); H at 0.972 Å", "from_the_defect_Å": 0.97, "in_the_perfect_film": "Ga at 1.81 Å (4 O), Zn at 2.05 Å (5 O), In at 2.38 Å (6 O)", "moved_from_there_Å": 0.71, "in_the_perfect_film_in_r²SCAN": {"C_Q_MHz": -3.65, "η": 0.79}, "C_Q_MHz": {"r²SCAN": -6.64, "LAK": -6.77, "HSE06": -6.68}, "η": {"r²SCAN": 0.91, "LAK": 0.84, "HSE06": 0.93}}, {"nucleus": "⁷¹Ga of atom 45", "is": "the most changed metal within 4 Å", "neighbours": "O at 1.82, 1.85, 1.85 and 1.86 Å; nearest metal Ga at 2.90 Å", "from_the_defect_Å": 2.41, "in_the_perfect_film": "O at 1.81, 1.88, 1.88 and 1.88 Å; nearest metal Ga at 2.92 Å", "moved_from_there_Å": 0.22, "in_the_perfect_film_in_r²SCAN": {"C_Q_MHz": 28.0, "η": 0.85}, "C_Q_MHz": {"r²SCAN": 18.2, "LAK": 18.0, "HSE06": 18.9}, "η": {"r²SCAN": 0.4, "LAK": 0.4, "HSE06": 0.41}}], "other_atoms_within_4_Å": {"columns": "the atom (and its neighbours), its distance from the defect in Å, C_Q in MHz in the perfect film in r²SCAN, the same here in r²SCAN, LAK and HSE06, and η here in r²SCAN", "rows": ["O 143 (InGaZn) 2.40 3.90 3.15 2.88 3.31 0.76", "Zn 67 (5 O) 2.55 13.9 18.8 19.4 19.2 0.26", "Ga 38 (4 O) 3.08 11.7 9.6 9.8 10.2 0.69", "In 6 (5 O, was 6 O) 3.15 -279 238 236 250 0.77", "O 146 (Ga3) 3.18 4.18 4.25 3.92 4.41 0.22", "O 108 (In2GaZn) 3.20 4.42 4.08 3.88 4.25 0.76", "O 103 (InGaZn) 3.23 -3.60 -3.25 -2.97 -3.46 0.60", "O 140 (InGaZn) 3.26 5.21 5.21 4.79 5.44 0.28", "O 158 (InGaZn) 3.29 5.34 5.21 4.75 5.40 0.58", "O 82 (In2Zn) 3.36 4.12 2.56 2.34 2.73 0.15", "O 130 (In2Ga, was In2Ga2) 3.37 2.93 3.40 3.17 3.58 0.62", "O 160 (InGa2) 3.47 6.30 6.21 5.83 6.43 0.34", "Zn 65 (4 O) 3.68 21.2 20.7 21.0 20.9 0.56", "O 141 (InGa2) 3.74 4.41 5.33 4.95 5.59 0.13", "In 1 (5 O) 3.80 247 232 230 245 0.14", "O 89 (In2Zn) 3.83 6.32 6.13 5.67 6.36 0.65", "Ga 54 (4 O) 3.97 -10.9 -12.8 -12.8 -13.3 0.66"]}, "run_times": ["r²SCAN ground state, with core levels and field gradients, in VASP, 2 runs (174 to 175 atoms): 652 to 671 s each on 16 vCPUs (AMD EPYC, Intel Xeon).", "LAK ground state, with core levels and field gradients, in VASP (175 atoms): 855 s on 16 vCPUs (AMD EPYC).", "HSE06 ground state, with core levels and field gradients, in VASP (175 atoms): 3,226 s on 16 vCPUs (Intel Xeon)."]}